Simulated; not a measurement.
{"film": "amorphous In–W oxide (In:W = 14:1)", "defect": "one H in an oxygen vacancy", "series": "Single H atoms in oxygen vacancies in amorphous In–W oxide (In:W = 14:1), from site to site", "method": "Plane-wave PAW DFT in our DFT code, at the one k-point (¼, ¼, ¼) and at the film's own fixed lattice. r²SCAN found the structures, with the middle of a smooth cutoff at 330 eV in the searches and then at 540 eV. HSE06, DD-PBE0 and HISS are single points at those structures, at 510 eV. DD-PBE0 has 1/ε∞ = 0.24 of exact exchange, by the film's calculated ε∞, and HISS is a double range-separated hybrid. An even number of electrons was relaxed without spin, and then tested for a lower magnetic state in r²SCAN, but in the hybrids' single points only at saddles with a narrow gap, and where W has about a fifth or more of r²SCAN's highest filled level. \"HSE06, relaxed\" is no single point, but has each structure converged again in HSE06. At each charge DFT relaxed starting structures about the site, and for a full shell that stayed there a learned potential proposed more. The lowest form at the site was taken, which needn't be the lowest in the cell. Where hops were searched, it then settled, step by step, into any lower minimum that it reaches with its electrons kept, either over less than 0.2 eV or, if that minimum is no hop away, by a way no higher than its lowest hop. Values are for the settled form unless they say otherwise. No search was made for single electrons on one or two W ions, which r²SCAN may not hold. Only forms with the H on metal were searched, and a hydroxyl beside trapped electrons may lie lower, as one did by 1.1 eV in r²SCAN in a cell of amorphous SnO₂. Further electrons count as the defect's if a metal within 4.2 Å of the H has a good share of them, so their trap may be a new bond beside it. Some starts at −1 moved metals, an O or the H by 1 to 3 Å to make room for one, and how fast such a form arises is unknown. The learned potential followed up only the first round of those starts, and only where that gave a new or lower form. A formation energy has the Fermi level at the conduction edge, counts O from ½O₂ and H from ½H₂ at rest, and has Kumagai and Oba's correction for a charge's images. A level (q/q′) is the Fermi level at which those charges tie. Levels are counted from the same method's conduction edge in the perfect cell, with its atoms at rest, so a negative one is in the gap and a positive one in the band. That edge is at Γ, from a 2×2×2 mesh. Electrons that spread over more than a quarter of the atoms are the band's, and give no value. Atoms' shares and charges, lengths and harmonic wavenumbers are r²SCAN's. A free energy adds the ideal gas and three modes for each atom that comes or goes, and no other change in the film's vibrations or edges. To see whether the glass itself had relaxed, each full shell's form was undone, with any missing O put back in the best of up to 25 holes. A form one hop away wasn't, and may include such a gain. It's the end of one of the lowest few hops, and others may end lower. A metal counts as bonded to O and to H within 2.65 and 2.45 Å for In and 2.55 and 2.25 Å for W. A bond to O is broken or made if it passes that by 0.15 Å on both sides. Coordinates are in Å from the O, the vacant site, the H or the middle of two H.", "film's_making": "The film is modelled by 6 cubic and periodic cells of 156 atoms, with no surface and no hydrogen of their own. They're fully oxidised (In at +3, W at +6), so no cation dopes them, and they have no carriers. A learned potential cooled each from a melt, at 30 K/ps from 1,900 to 700 K, at no pressure. Its cations began mixed at random, and cells so small can't show whether they would separate. 1 more of this film's cells was dropped for beginning to crystallise. r²SCAN relaxed the cells to zero pressure, though a cube keeps a shear stress, mostly of 1 to 2 GPa, and aged them: it put a vacancy (neutral, and +2) or a proton at each O, or a hydride beside each metal atom, relaxed, undid that and relaxed again, and kept forms that were over 0.04 eV lower with no O–O or metal–metal bond. A wider search can still find lower ones. A sputtered or ALD film isn't made so, and its structure may differ.", "known_errors": "A random sample of defects was repeated, across some tens of amorphous oxides of In or Sn with various other cations. At the same structures, 34 r²SCAN levels differed in VASP by 0.03 eV, and 70 formation energies by 0.05 (root mean squares; 2 and 4% of the gap). From each method's conduction edge, 136 levels lay on average 0.53 eV higher in r²SCAN than in the RPA with G₀W₀'s edge, and 0.38 higher in HSE06 (20 and 14% of G₀W₀'s gap). DD-PBE0's and HISS's differed from the RPA's by 2 and 4% of it (root mean squares), though their gaps are 19 and 23% wider. None of those was a one-electron level, or that of a hydroxyl's own search. The following tests are of the same methods in amorphous In–Ga–Zn oxides, and not in this film. At 34 sites r²SCAN's search was repeated with twice the effort and another seed. Of their 60 forms, 49 kept their energy within 0.05 eV. Seven came out lower, by up to 0.4 eV (about 30% of r²SCAN's gap), and four higher, by up to 0.75. Forms in five compositions were relaxed again in cells eight times as large, in r²SCAN at the lower cutoff and with no new search. Some bare vacancies then gave their electrons to the band, and fell by 0.4 to 1.5 eV (30% of r²SCAN's gap or more), so the small cell can hold forms that a film wouldn't. They were all three neutral ones whose filled level lay within 0.3 eV of the conduction edge, three of 13 from there to 0.7, and seven of nine at +1 within 0.6, but none of 13 deeper forms. With electrons kept at the defect, 39 levels moved by 0.05 eV (root mean square; 4% of that gap), and 81 formation energies by 0.06, but 20 others, in which more than five atoms move over 0.5 Å, by 0.18 (15%). Those tests were made before starts that rearrange the film were added at −1. With about twice the starts, that form's energy then stayed within 0.05 eV at 11 of 16 sites, fell at two, by up to 0.7 eV (about half of r²SCAN's gap), and rose at three, by up to 0.5. In cells eight times as large, 20 forms with two electrons trapped beside one H were relaxed again too. Five of the nine whose filled level lay over r²SCAN's conduction edge or within 0.3 eV of it gave them to the band, but none of 11 deeper ones. With their electrons kept, their levels moved by 0.05 eV (root mean square; 3% of r²SCAN's gap).", "lab_check": "Nothing that this method gives for defects in this film has been checked against measurements. Against six measured amorphous oxides with Sn or Mg, HSE06's gaps were on average 31% too narrow, and HISS's and DD-PBE0's 12 and 15% off (root mean squares). What follows is of the same method in oxides of In, Ga and Zn alone. We found no measured thermodynamic level or formation energy of this defect in an amorphous film, so those and their trends with composition are unchecked. In crystalline ZnO, r²SCAN makes H on an O site a shallow donor, as is observed. Five of hydrogen's harmonic wavenumbers in crystalline ZnO and In₂O₃ were 5.3% from measured ones in r²SCAN (root mean square, with the stretches' anharmonicity taken out), which just misses our bar of 5%. This defect's two were 8% low and 5% high. HSE06's gap of amorphous InGaZnO₄ is 21% under measured ones, and DD-PBE0's and HISS's are 8 to 9% over.", "cell": {"atoms": "In56 W4 O96", "side_Å": 12.61, "film's_density_g/cm³": 7.04}, "site": "cell 5, site 85 (In4), an O that was chosen at random, apart from its cell's others", "that_O_in_the_perfect_film": {"its_metals_(and_how_many_O_each_has)": "In at 2.14 Å (6 O), In at 2.19 Å (5 O), In at 2.21 Å (6 O), In at 2.25 Å (7 O)", "Bader_charge_e": -1.27, "electron's_potential_energy_over_the_mean_at_O_eV": 0.02, "atoms_within_3.5_Å_xyz": "O 0.00 0.00 0.00; In 0.70 -1.85 0.82; In -1.31 0.55 1.67; In 1.62 0.17 -1.49; In -1.61 -0.78 -1.36; O -0.45 -2.64 -0.76; O -2.73 0.58 0.09; O 2.50 -1.42 -0.33; O 0.23 -0.94 -2.76; O 1.38 2.27 1.26; O -1.60 -1.50 2.01; O 0.08 0.86 3.27; O -1.52 1.29 -2.73; O 2.30 -1.25 2.27; O 2.66 2.00 -1.00; O -1.10 3.23 -0.77"}, "cell's_gap_eV": {"r²SCAN": 1.16, "HSE06": 2.1, "DD-PBE0": 2.7, "HISS": 3.05, "HSE06, relaxed": 2.18}, "calculated_static_permittivity_in_the_correction": 18.3, "charges": [{"charge": "+1", "starting_structures": "28", "hydrogen_is": "H on metal", "hydrogen": [{"nearest_O_Å": 2.59, "its_metals": "In at 1.96 Å (5 O), In at 2.00 Å (5 O)", "Bader_charge_e": -0.44}], "from_the_chosen_site_Å": 0.39, "film's_change": {"furthest_move": "In by 0.97 Å", "move_over_0.5_Å": "1 In and 2 O", "bonds_broken": "1 In–O", "bonds_made": "1 In–O"}, "atoms_within_3.5_Å_xyz": "H 0.00 0.00 0.00; In 1.27 0.11 -1.49; In 0.21 -1.75 0.94; O 2.11 -1.48 -0.27; In -2.06 -0.84 -1.39; O -2.62 0.51 0.11; O 0.96 2.24 1.31; O -0.87 -2.54 -0.69; O -0.19 -0.95 -2.71; O 2.22 2.00 -0.98; O 1.84 -1.23 2.32; O -1.92 -1.63 2.08; In -2.47 0.33 2.28; In 1.77 0.90 2.79; O -0.49 0.82 3.31", "H's_wavenumbers_cm⁻¹": [1095, 994, 688], "formation_energy_eV": {"r²SCAN": 2.8, "HSE06": 2.67, "DD-PBE0": 2.95, "HISS": 3.26, "HSE06, relaxed": 2.71}, "of_which_the_images'_correction_in_r²SCAN_eV": 0.05, "a_lower_form_one_hop_away": {"hop": "from H on metal to a hydroxyl", "barrier_in_r²SCAN_eV": 1.34, "formation_energy_eV": {"r²SCAN": 2.48, "HSE06": 2.09, "DD-PBE0": 2.39, "HISS": 2.68, "HSE06, relaxed": 2.12}}, "to_add_for_a_free_energy_eV": {"for its O, against 0.2 bar of O₂": {"100 °C": -0.39}, "for its H, against 0.05 bar of H₂": {"100 °C": 0.29}, "note": "Those two gases can't be in equilibrium together. In H₂, water sets a far lower potential for O, which wasn't calculated."}}, {"charge": "0", "starting_structures": "3, of which 3 gave electrons to the conduction band", "no_form": "r²SCAN found none here, and the hybrids weren't tried."}, {"charge": "−1", "starting_structures": "68, of which 55 gave electrons to the conduction band and 2 went to another place or bonding", "hydrogen_is": "H on metal", "hydrogen": [{"nearest_O_Å": 2.644, "its_metals": "In at 1.76 Å (5 O), In at 2.29 Å (6 O)", "Bader_charge_e": -0.43}], "trapped_electrons": {"of_the_highest_filled_level": "In with 4 O has 19% (and gains 0.62 e), In with 4 O has 13% (and gains 0.41 e)", "closest_of_those_metals": "In–In at 2.85 Å, against 3.25 in the perfect film"}, "from_the_chosen_site_Å": 0.9, "film's_change": {"furthest_move": "O by 0.94 Å", "move_over_0.5_Å": "2 O", "bonds_broken": "1 In–O", "bonds_made": "1 In–O"}, "atoms_within_3.5_Å_xyz": "H 0.00 0.00 0.00; In 1.49 -0.32 -0.88; In -1.72 -1.28 -0.80; O -2.55 -0.05 0.71; O 0.07 -1.49 -2.22; In 0.54 -2.12 1.63; O -1.69 0.78 -2.10; O 1.21 1.72 1.96; In -1.48 -0.34 2.55; O 2.50 1.58 -0.36; O 2.32 -1.88 0.43; O -0.57 -2.96 -0.05; O -1.29 2.74 -0.09; O 1.03 1.19 -2.63; In -0.41 2.56 -1.95", "H's_wavenumbers_cm⁻¹": [1673, 730, 552], "trapped_electrons'_Kohn–Sham_level_eV": {"r²SCAN": 0.38, "HSE06": 0.01, "DD-PBE0": -0.56, "HISS": -0.38, "HSE06, relaxed": -0.23}, "formation_energy_eV": {"r²SCAN": 4.9, "HSE06": 4.43, "DD-PBE0": 4.17, "HISS": 4.38, "HSE06, relaxed": 4.37}, "of_which_the_images'_correction_in_r²SCAN_eV": 0.07, "to_add_for_a_free_energy_eV": {"for its O, against 0.2 bar of O₂": {"100 °C": -0.39}, "for its H, against 0.05 bar of H₂": {"100 °C": 0.3}, "note": "Those two gases can't be in equilibrium together. In H₂, water sets a far lower potential for O, which wasn't calculated."}}], "level_(+1/−1)_from_the_conduction_edge_eV": {"r²SCAN": 1.05, "HSE06": 0.88, "DD-PBE0": 0.61, "HISS": 0.56, "HSE06, relaxed": 0.83}, "that_level_with_the_lower_forms_one_hop_away_eV": {"r²SCAN": 1.21, "HSE06": 1.17, "DD-PBE0": 0.89, "HISS": 0.85, "HSE06, relaxed": 1.13}, "stable_charge_at_the_conduction_edge,_before_any_hop": {"r²SCAN": "+1", "HSE06": "+1", "DD-PBE0": "+1", "HISS": "+1", "HSE06, relaxed": "+1"}, "those_methods_agree_on_it": true, "notes": ["At charge −1, in r²SCAN, HSE06 and relaxed HSE06, the highest filled level lies over the conduction edge or within 0.3 eV of it, so in a larger cell the band may take its electrons.", "At charge −1, a start in which the vacancy or its H went to another place or bonding lay 0.9 eV lower in the search."], "note_on_the_runs": "A run of rough relaxations has up to four, with the time of all and the steps of the longest.", "run_times": ["rough r²SCAN relaxations of a search, in our DFT code, 32 runs (156 atoms): 61 to 2,215 s each on 4 vCPUs (AMD EPYC, Intel Xeon).", "relaxations with a learned potential, and not DFT, 2 runs (156 atoms): 9 to 10 s each on one shared H100.", "r²SCAN relaxation and single point, in our DFT code, 3 runs (156 atoms): 213 to 627 s each on 8 vCPUs (AMD EPYC, Intel Xeon).", "single points in HSE06, DD-PBE0, HISS, with the search for lower states, in our DFT code, 3 runs (156 atoms): 54 to 78 s each on one H100.", "HSE06 relaxation and single point, in our DFT code, 3 runs (156 atoms): 23 to 35 s each on one H100.", "r²SCAN force constants by finite differences, in our DFT code, 3 runs (156 atoms): 283 to 692 s each on 8 vCPUs (AMD EPYC, Intel Xeon).", "the molecule O₂ in each method, in our DFT code (2 atoms): 331 s on 8 vCPUs (AMD EPYC 9755).", "the molecule H₂ in each method, in our DFT code (2 atoms): 312 s on 8 vCPUs (Intel Xeon).", "single points in r²SCAN, HSE06, DD-PBE0, HISS, with the search for lower states, in our DFT code (156 atoms): 158 s on one H100.", "single points in HSE06, with the search for lower states, in our DFT code (156 atoms): 36 s on one H100."]}